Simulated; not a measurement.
{"formula": "Ti2O(PO4)2·H2O", "space_group": "P2_1", "property": "orbital make-up of the electronic states", "method": {"name": "r²SCAN, with Löwdin's projections of the states", "program": "our DFT code", "known_error": "In our tests on 61 crystals, our DFT code and VASP agreed within 0.05 eV on a centre and 1 point on a share nine times in ten, but another choice of orbitals often changes a share by 10 to 60% of itself, and typically moves a centre by 0.1 eV, or by 0.3 for an early metal's d and 0.7 for a metal's p."}, "notes": ["Our DFT code projects the states on free atoms' orbitals, made orthogonal by Löwdin's method, and our own script averages over energy, so counts and shares are approximate.", "A shell's centre is the mean energy of the middle 80% of its filled states, over all its element's atoms, and its marks are the means around their 10% and 90% points. Its count includes its share of the bonds, so a formally empty shell has one too.", "What a shell has below the lowest energy that is counted, as in the 2s bands of N, O and F, is left out, so its count can be short.", "Energies are from the valence-band top, and states are counted down to −12 eV. A shell may have gaps between its marks, so its centre is a mean and needn't be a level. Weight in a distant band can pull a mark far out, and the centre too.", "The shares of the highest filled and the lowest empty state are means over any states that are degenerate with them. Those within 0.3 eV can differ, since a flatter band nearby can outweigh that state.", "The rest of the states lies in shells that aren't named, such as most elements' outer s, or in no orbital, as between the atoms. Most metals' empty p shells aren't projected on, so their neighbours' counts and shares take in part of that weight.", "The remaining notes are on the crystal's structure and ground state.", "In a wide-gap oxide of Ti, V, Nb, Ta, Mo or W, the gap in r²SCAN is typically 0 to 15% below the measured edge of absorption, by our tests."], "values": {"filled_shells": {"Ti 3d": {"electrons_per_atom": 1.9, "centre_eV": -3.43, "lower_mark_eV": -6.4, "upper_mark_eV": -1.2}, "H 1s": {"electrons_per_atom": 0.3, "centre_eV": -7.15, "lower_mark_eV": -7.9, "upper_mark_eV": -4.6}, "P 3p": {"electrons_per_atom": 1.0, "centre_eV": -5.03, "lower_mark_eV": -6.0, "upper_mark_eV": -2.2}, "O 2p": {"electrons_per_atom": 5.0, "centre_eV": -2.85, "lower_mark_eV": -6.4, "upper_mark_eV": -0.5}}, "shares_within_0.3_eV_of_the_valence_band_top_percent": {"O 2p": 97, "Ti 3d": 1, "the rest": 1}, "shares_within_0.3_eV_of_the_conduction_band_bottom_percent": {"Ti 3d": 86, "O 2p": 10, "P 3p": 1, "the rest": 3}, "shares_of_the_highest_filled_state_percent": {"O 2p": 98, "Ti 3d": 1, "the rest": 1}, "shares_of_the_lowest_empty_state_percent": {"Ti 3d": 88, "O 2p": 7, "P 3p": 2, "the rest": 3}}, "structure": {"cell": {"a": 7.39, "b": 7.045, "c": 7.425, "beta": 117.2}, "sites": [["Ti", "2a", 0.219, 0, 0.4739], ["Ti", "2a", 0.2192, 0.4976, 0.9712], ["H", "2a", 0.4317, 0.7128, 0.314], ["H", "2a", 0.4472, 0.2354, 0.8035], ["P", "2a", 0.0012, 0.8892, 0.7511], ["P", "2a", 0.5, 0.132, 0.2507], ["O", "2a", 0.0002, 0.4223, 0.7483], ["O", "2a", 0.0968, 0.5148, 0.1496], ["O", "2a", 0.0995, 0.0171, 0.6539], ["O", "2a", 0.164, 0.265, 0.4114], ["O", "2a", 0.1666, 0.7632, 0.9111], ["O", "2a", 0.3383, 0.2572, 0.0875], ["O", "2a", 0.3369, 0.7571, 0.587], ["O", "2a", 0.406, 0.0041, 0.3528], ["O", "2a", 0.4074, 0.4998, 0.8498], ["O", "2a", 0.4979, 0.6363, 0.2511]], "relaxed_in": "r²SCAN", "starting_structure": "a calculated one from the Materials Project"}, "ground_state": {"method": "r²SCAN", "program": "our DFT code", "energy_above_hull_meV_per_atom": 0, "magnetic_order": "none"}, "run_times": {"this_property": ["Our DFT code, r²SCAN single point with density of states (32 atoms, 4×4×4 k-mesh, 648-point k-mesh for the density of states): 3.0 min on 16 vCPUs (Intel Xeon)."]}}